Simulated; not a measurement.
{"fragment": "SiH3F", "formula": "SiH3F", "face": "δ-Ni₂Si(100)", "about": "Part of a network of reactions for the thermal atomic layer deposition of Ni2Si on itself. The slab was cut from the crystal at rev-vdW-DF2's lattice (a = 5.016, b = 3.715, c = 7.040 Å), and is 6.9 Å thick, with its lowest 44% of atoms held and Ni outermost. In rev-vdW-DF2 it had the lowest surface energy, by only 1 to 3%, of 57 endings of 9 low-index faces that aren't polar, each in its smallest cell, at chemical potentials midway between those of the film's equilibria with its two neighbouring solids. In rev-vdW-DF2's tests of this slab with Cl, CO and an adatom, a finer k-mesh than the energies' moved an energy of adsorption by up to 0.007 eV (0.5%), a wider cell (where the site was the same) by 0.009 eV (0.7%), and more held layers by 0.07 eV (5.0%), where the percentages are of those energies' mean size. The film is taken to be this form of the crystal, though it may grow in another, or be amorphous.", "method": "Plane-wave PAW DFT. rev-vdW-DF2 made the structures and vibrations, from starts that learned potentials proposed, and r²SCAN+rVV10, optB88-vdW and RPBE are single points on those structures. optB88-vdW is close kin to rev-vdW-DF2, so their agreement shows little, and RPBE has no dispersion, so it binds large fragments too weakly. A star marks what is adsorbed. Each fragment is alone in its cell on a clean face, where a film that grows is crowded and rough. Energies are electronic, with no zero-point energy unless they say so. The slab is Ni48Si24, with its lowest 32 atoms held, in a cell of 1.05 nm² by 22.5 Å, with a dipole correction. Its k-mesh is 2×2 shifted for structures and 3×3 for energies, which are extrapolated from a Gaussian smearing of 0.2 eV. Each energy had a search for lower electronic states. rev-vdW-DF2's also tested for a magnet, and the other methods have spin only where it found one. Free molecules and solids were relaxed in rev-vdW-DF2 too, in cells and meshes of their own, and each method has one cutoff for them and the slab. Atoms count as bonded within 1.22 times the sum of their covalent radii plus 0.1 Å, and hollows of different stacking aren't told apart. Wavenumbers are with the slab held still, so by the reduced mass the stretch of a bond to one of its atoms is too low, by up to about half where that atom is much the lighter.", "search": "The learned potential PET-MAD relaxed 40 starts, which were made by bringing the free molecule down onto the face, and as that could put its centre on the slab, 24 more that were docked. It then tried 16 changes to the lowest. Another learned potential relaxed 96 more starts. DFT relaxed 5 of the proposed structures.", "known_errors": ["Against 9 binding energies of H, O and small molecules on Ru, Rh and Ir, derived from measurements, the mean absolute error was 0.33 eV (29% of the mean size) in rev-vdW-DF2, 0.49 (43%) in r²SCAN+rVV10, 0.33 (29%) in optB88-vdW and 0.29 (25%) in RPBE. In rev-vdW-DF2, all of them were too strong. RPBE's error is mostly that of NH₃ and two alkanes, which it binds too weakly or not at all. In rev-vdW-DF2, 7 differences between them of over 0.2 eV (0.61 on average) were 25% off, and 100% had the right sign. So rev-vdW-DF2 missed our pass mark (0.2 eV and 25%, with differences under 50% off and 85% right in sign). Trends between faces are barely tested. No measured case had a halogen, a precursor or a large ligand, or was on Mo or a compound.", "A random 75 early fragments were searched again, about three times as hard and from another seed. In rev-vdW-DF2 that found a state over 0.1 eV lower (3% of a mean formation energy) in 6 of them, by at most 0.8 eV. The larger ones among them had had about 50 to 65 starts on PET-MAD, where later ones have 112."], "first_starts_that_became_something_else_on_PET-MAD": {"SiH2F* + H*": 6}, "adsorption_energy_eV": {"reaction": "SiH3F(g) → SiH3F*", "rev-vdW-DF2": -1.8, "r²SCAN+rVV10": -2.13, "optB88-vdW": -1.65, "RPBE": -1.19, "range": "0.94 eV, 56% of their mean size (0.48 eV without RPBE)", "signs": "agree"}, "formation_energy_eV": {"reaction": "HF(g) + SiH4(g) → SiH3F* + H2(g)", "rev-vdW-DF2": -2.9, "r²SCAN+rVV10": -3.28, "optB88-vdW": -2.81, "RPBE": -2.16, "range": "1.12 eV, 40% of their mean size (0.47 eV without RPBE)", "signs": "agree"}, "desorption": {"about": "Whole, by detailed balance with an ideal gas, assuming that every collision sticks with no barrier, on 15 sites a nm². It may react sooner. The adsorbate's atoms vibrate harmonically on a rigid slab, with imaginary modes and those under 50 cm⁻¹ raised to that, which understates the entropy of what is loosely bound.", "°C": [200, 300, 400], "rev-vdW-DF2_zero_point_change_on_adsorbing_eV": -0.01, "free_energy_of_adsorption_at_10_Pa_eV": {"rev-vdW-DF2": [-0.61, -0.36, -0.12], "r²SCAN+rVV10": [-0.94, -0.7, -0.45], "optB88-vdW": [-0.46, -0.21, 0.03], "RPBE": [0.0, 0.25, 0.49]}, "log10_rate_constant_per_s": {"rev-vdW-DF2": [-2.4, 0.8, 3.1], "r²SCAN+rVV10": [-6.0, -2.1, 0.6], "optB88-vdW": [-0.8, 2.1, 4.2], "RPBE": [4.1, 6.2, 7.6], "range": [10.1, 8.3, 7.0], "range_without_RPBE": [5.2, 4.2, 3.6]}}, "in_rev-vdW-DF2": {"bonded": "Si to 2 Ni; H to 1 Ni (×2)", "bonds_to_the_slab_Å": {"Si2–Ni(s)": [2.32, 2.32], "H3–Ni(s)": [1.52], "H5–Ni(s)": [1.52]}, "own_bonds_Å": {"F1–Si2": 1.62, "Si2–H3": 1.8, "Si2–H4": 1.49, "Si2–H5": 1.8}, "bader_charge_e": -0.01, "bader_charges_e": {"F1": -0.86, "Si2": 2.19, "H3": -0.35, "H4": -0.64, "H5": -0.35}, "work_function_eV": {"clean": 4.95, "with_it": 5.34}, "d_band_centre_of_the_bonded_atoms_when_clean_eV": -1.33, "largest_move_of_a_slab_atom_Å": 0.32, "wavenumbers_cm-1": "52 110 164 216 273 436 487 726 745 810 880 889 1800 1802 2147", "poses_and_their_eV_above_it_on_the_structures_mesh": [["Si to 2 Ni; H to 1 Ni (×2)", 0.0], ["Si to 2 Ni; H to 1 Ni (×2)", 0.06]], "structure_Å": "F1 0.00 0.00 2.72; Si2 -0.85 -0.90 1.67; H3 0.52 -2.06 1.57; H4 -1.72 -1.82 2.45; H5 -2.09 0.41 1.57; Ni(s) -1.96 0.36 0.06; Ni(s) 0.47 -1.94 0.06"}, "run_times": ["a search for a fragment's poses with the learned potential PET-MAD (77 atoms): 349 s on 16 vCPUs (AMD EPYC).", "relaxations with a learned potential, and not DFT (77 atoms): 14 s on one shared H100.", "rev-vdW-DF2 relaxation of a slab, 6 runs (72 to 77 atoms): 23 to 186 s each on 16 vCPUs (AMD EPYC, Intel Xeon).", "rev-vdW-DF2 single point on a slab, with a search for lower electronic states, 3 runs (72 to 77 atoms): 21 to 564 s each on 16 vCPUs (AMD EPYC, Intel Xeon).", "r²SCAN+rVV10 single point on a slab, with a search for lower electronic states, 2 runs (72 to 77 atoms): 89 to 261 s each on 16 vCPUs (AMD EPYC, Intel Xeon).", "optB88-vdW single point on a slab, with a search for lower electronic states, 2 runs (72 to 77 atoms): 32 to 58 s each on 16 vCPUs (AMD EPYC, Intel Xeon).", "RPBE single point on a slab, with a search for lower electronic states, 2 runs (72 to 77 atoms): 26 to 101 s each on 16 vCPUs (AMD EPYC, Intel Xeon).", "rev-vdW-DF2 force constants of an adsorbate by finite differences in the DFT code (77 atoms): 953 s on 16 vCPUs (Intel Xeon)."]}